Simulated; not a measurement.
{"formula": "Ti(NO3)4", "space_group": "P2_1/c", "property": "spin–orbit splittings at the band edges", "method": {"name": "r²SCAN with spin–orbit coupling", "program": "dft", "known_error": "In our tests on 11 semiconductors with no atom heavier than tellurium, r²SCAN's split-off energies were typically 5% under the measured ones (in Carrier and Wei, arXiv:cond-mat/0403409), while its gaps are usually too narrow, and its spin splittings have had only one test against measurement (Sakano et al., arXiv:1205.3005)."}, "notes": ["The bands, and so the gap, were made self-consistent with spin–orbit coupling, with no atom moved.", "The crystal has an inversion, which with time reversal keeps every level twofold, so no band's spins are split.", "Coordinates of k are in the reciprocal axes of the conventional cell.", "The remaining notes are on the crystal's structure and ground state.", "In a wide-gap oxide of Ti, V, Nb, Ta, Mo or W, the gap in r²SCAN+rVV10 is typically 0 to 15% below the measured edge of absorption, by our tests."], "values": {"r²SCAN_gap_without_the_coupling_eV": 3.32, "r²SCAN_gap_with_the_coupling_eV": 3.32, "valence_top_at": "near k = (0.15, 0.21, 0.27)", "conduction_bottom_at": "near k = (0.37, 0, −0.46)", "valence_spin_splitting_meV": 0, "valence_spin_splitting_coefficient_α_eV_Å": 0, "conduction_spin_splitting_meV": 0, "conduction_spin_splitting_coefficient_α_eV_Å": 0}, "structure": {"cell": {"a": 7.606, "b": 13.231, "c": 10.017, "beta": 124.67}, "sites": [["Ti", "4e", 0.1763, 0.1717, 0.4583], ["N", "4e", 0.0087, 0.5496, 0.2742], ["N", "4e", 0.142, 0.7448, 0.0623], ["N", "4e", 0.4017, 0.1734, 0.0308], ["N", "4e", 0.4908, 0.0648, 0.6583], ["O", "4e", 0.012, 0.6821, 0.9523], ["O", "4e", 0.0156, 0.0372, 0.3637], ["O", "4e", 0.0926, 0.7375, 0.6648], ["O", "4e", 0.0764, 0.1332, 0.2238], ["O", "4e", 0.0968, 0.0083, 0.8836], ["O", "4e", 0.2891, 0.7171, 0.5705], ["O", "4e", 0.3022, 0.2155, 0.8909], ["O", "4e", 0.334, 0.0835, 0.6684], ["O", "4e", 0.3534, 0.2154, 0.1232], ["O", "4e", 0.3566, 0.5163, 0.7465], ["O", "4e", 0.4637, 0.1061, 0.5299], ["O", "4e", 0.4749, 0.6057, 0.4268]], "relaxed_in": "r²SCAN+rVV10", "starting_structure": "a measured one from the Crystallography Open Database"}, "ground_state": {"method": "r²SCAN+rVV10", "program": "dft", "energy_above_hull_meV_per_atom": 0, "magnetic_order": "none"}, "notes_on_the_results": {"notes": ["Without the coupling, neither edge is a threefold level that lies clear of the other bands, so no split-off energy is given.", "The remaining notes are on the crystal's structure and ground state.", "Its volume ends 8% smaller than in the measured structure from which it began. The calculation leaves out thermal and zero-point expansion."]}, "run_times": {"this_property": ["r²SCAN single point, 2 runs (68 atoms): 19 s (12 k-points) and 44 s (48 k-points) on 16 vCPUs (Intel Xeon).", "r²SCAN single point with band energies, 2 runs (68 atoms, 12 k-points): 35 s (bands at 32 k-points) and 53 s (bands at 50 k-points) on 16 vCPUs (AMD EPYC).", "r²SCAN+SOC single point with band energies (68 atoms, 12 k-points, with a search for the band edges): 2.1 h on 16 vCPUs (AMD EPYC).", "Together these used 35 vCPU-hours."]}}